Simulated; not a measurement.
{"material": "amorphous Si₈₁P₁₉ oxide", "family": "silicate glasses and oxynitrides", "design": {"base": "Si", "second": "P", "second_percent": 19, "third": null, "third_percent": 0, "fourth": null, "fourth_percent": 0, "nitrogen": 0}, "nominal_atomic_percent": {"O": 67.69, "P": 6.14, "Si": 26.17}, "method": "One cell of this glass, which learned potentials quenched from the melt and DFT then relaxed. One cell's values scatter about the glass's. Springs kept the hot anions from pairing. So fast a quench leaves more disorder than a real glass has, and the composition may really crystallise or unmix. VASP then calculated the cells in r²SCAN+rVV10 at one k-point, without spin. A cell counts as relaxed if no force is over 0.15 eV/Å. A learned potential proposes how the ions follow a strain or a field, and directions in which it slides are pinned. That can leave one cell's modulus a fifth too high. The moduli are Voigt's averages, an upper bound. Neighbours are counted within 1.32 times the cation's usual distance to its three nearest anions, and their means are over the cations. The mean bond length averages each kind of bond's median. The formation energy is from the elements' crystals and molecules, whose runs had their own cutoff and k-meshes, with no correction. The electrons' responses are plain r²SCAN's. The spectrum is of independent electrons on a finer mesh, with the empty bands raised by HSE06's shift. Tauc's line is fitted where α is 30,000 to 200,000 per cm, and no gap is given where it ends well below the cells' lowest transitions. The index is at 633 nm, from ε∞ in a finite field, with that spectrum's dispersion.", "check_against_measurements": {"summary": "Against measurements on dense films and bulk glasses of oxides and oxynitrides, this method's mean error, and its root-mean-square error in a change, were: density 1% low and 5% (45 cases); Young's modulus 18% low and 21% (29 cases); index 1% high and 3% (34 cases); dielectric constant κ 3% low and 37% (76 cases); Tauc gap 13% low and 23% (31 cases, and 1 with no value). Over amorphous materials of all sorts, they were 1% high and 2% for 50 bond lengths, and 1% high and 13% for 53 coordination numbers. No formation energy or thermal conductivity was compared.", "properties": {"density": {"bar": "met", "least_change_taken_as_resolved": "12%"}, "Young's modulus": {"bar": "missed, with an error in a change of 21% (23% among films), against a bar of 11% and 64% for predicting no change", "least_change_taken_as_resolved": "26%"}, "refractive index": {"bar": "missed, with an error in a change of 4.1% among films, against a bar of 3.5% and 19% for predicting no change", "least_change_taken_as_resolved": "7%"}, "dielectric constant κ": {"bar": "missed, with an error in a change of 37% (45% among films), against a bar of 15% and 90% for predicting no change", "least_change_taken_as_resolved": "57%"}, "Tauc gap": {"bar": "missed, with an error in a change of 23%, against a bar of 9% and 39% for predicting no change", "least_change_taken_as_resolved": "26%"}, "mean bond length": {"bar": "missed, with an error in a change of 2.7% among films, against a bar of 2% and 22% for predicting no change", "least_change_taken_as_resolved": "4%"}, "mean coordination number": {"bar": "missed, with an error in a change of 13% (15% among films), against a bar of 10% and 69% for predicting no change", "least_change_taken_as_resolved": "17%"}}}, "atoms_in_the_cell": {"O": 67, "P": 6, "Si": 26}, "density_g_per_cm3": 2.156, "youngs_modulus_gpa": 55.48, "mean_coordination": 4.0, "mean_bond_length_angstrom": 1.609, "formation_energy_ev_per_atom": -2.819, "static_dielectric_constant": 3.689, "refractive_index": 1.448, "tauc_gap_ev": 7.987, "bulk_modulus_gpa": 31.557, "shear_modulus_gpa": 22.983, "electronic_dielectric_constant": 2.076, "hse06_gap_between_levels_at_gamma_ev": 5.726, "failures": [], "structure_from_the_learned_potential": {"cubic_cell_side_angstrom": 11.497, "positions_angstrom": {"O": [[6.18, 10.604, 4.902], [7.357, 9.464, 7.865], [5.109, 11.468, 0.238], [1.389, 4.413, 7.554], [0.255, 7.963, 8.523], [11.489, 10.52, 8.906], [2.872, 8.304, 3.745], [9.787, 0.906, 7.971], [7.259, 5.281, 11.236], [3.07, 7.754, 6.416], [4.88, 8.497, 8.149], [5.279, 8.177, 4.996], [9.821, 4.956, 11.235], [2.025, 1.786, 5.723], [2.113, 10.627, 1.427], [0.341, 0.021, 6.558], [4.634, 5.53, 3.997], [1.117, 9.137, 10.833], [9.243, 7.6, 7.577], [5.971, 10.258, 9.839], [8.381, 7.891, 0.924], [6.082, 3.142, 8.145], [6.207, 3.979, 5.431], [7.381, 7.661, 10.019], [3.968, 9.252, 11.056], [0.678, 4.623, 9.996], [2.472, 6.324, 2.392], [10.887, 3.168, 8.573], [7.91, 8.641, 5.492], [0.632, 7.115, 4.043], [2.794, 1.193, 11.461], [8.464, 10.383, 1.696], [10.104, 1.829, 2.434], [8.183, 3.321, 9.788], [6.233, 9.346, 0.667], [2.998, 5.68, 11.352], [9.916, 7.311, 10.152], [0.872, 1.339, 1.793], [2.398, 9.288, 8.503], [3.405, 1.359, 2.478], [3.683, 3.513, 5.179], [0.737, 4.977, 0.996], [4.668, 1.671, 9.696], [10.85, 2.4, 6.09], [3.638, 10.13, 5.429], [8.454, 3.02, 0.822], [4.977, 2.504, 0.712], [4.436, 1.125, 5.473], [7.282, 5.415, 8.586], [5.217, 3.177, 3.252], [9.508, 0.661, 0.099], [0.495, 3.287, 3.435], [9.084, 9.707, 10.731], [8.586, 3.264, 7.269], [1.177, 8.296, 1.862], [5.276, 10.985, 7.367], [3.643, 2.396, 7.458], [3.031, 3.868, 1.781], [11.006, 2.768, 0.102], [3.001, 6.708, 8.863], [11.022, 10.2, 1.059], [10.69, 5.578, 8.236], [9.728, 10.024, 6.895], [5.199, 6.314, 10.087], [3.894, 4.2, 9.343], [6.977, 8.731, 3.095], [0.161, 0.868, 4.102]], "P": [[5.129, 4.241, 4.476], [1.686, 7.466, 3.11], [3.466, 2.238, 5.946], [0.278, 4.461, 8.485], [5.213, 9.995, 11.19], [0.075, 1.971, 2.976]], "Si": [[4.897, 11.071, 5.79], [2.324, 5.205, 1.247], [4.399, 1.356, 11.232], [9.562, 10.609, 0.514], [2.32, 0.718, 1.446], [6.767, 6.167, 9.949], [6.598, 9.028, 4.626], [10.387, 7.131, 8.608], [1.009, 9.565, 0.888], [3.321, 8.041, 7.997], [9.957, 2.434, 7.45], [3.72, 5.716, 9.918], [3.695, 8.509, 5.133], [4.17, 2.785, 2.105], [10.686, 11.087, 7.619], [5.848, 9.771, 8.292], [8.403, 4.154, 11.164], [9.752, 2.053, 0.848], [8.704, 8.121, 10.831], [11.308, 4.341, 11.362], [0.465, 1.322, 5.636], [4.597, 2.923, 8.682], [7.512, 9.076, 1.649], [7.526, 3.81, 8.372], [8.555, 8.918, 6.941], [0.957, 9.245, 9.23]]}}, "structure_relaxed_by_dft": {"cubic_cell_side_angstrom": 11.526, "positions_angstrom": {"O": [[6.172, 10.616, 4.928], [7.342, 9.469, 7.878], [5.01, 11.497, 0.164], [1.366, 4.483, 7.577], [0.238, 7.966, 8.563], [11.5, 10.528, 8.939], [2.876, 8.298, 3.772], [9.824, 0.917, 8.025], [7.307, 5.323, 11.269], [3.064, 7.758, 6.444], [4.872, 8.518, 8.172], [5.281, 8.187, 5.032], [9.88, 5.001, 11.305], [2.015, 1.75, 5.819], [2.142, 10.671, 1.378], [0.308, 11.517, 6.578], [4.73, 5.51, 4.076], [1.128, 9.138, 10.855], [9.248, 7.625, 7.607], [5.965, 10.277, 9.862], [8.357, 7.928, 0.927], [6.134, 3.182, 8.264], [6.068, 3.759, 5.507], [7.373, 7.713, 10.053], [4.031, 9.185, 11.117], [0.678, 4.639, 10.022], [2.538, 6.366, 2.355], [10.934, 3.184, 8.588], [7.918, 8.658, 5.505], [0.655, 7.07, 3.981], [2.742, 1.252, 11.457], [8.538, 10.39, 1.752], [10.178, 1.899, 2.47], [8.27, 3.367, 9.839], [6.283, 9.504, 0.685], [3.029, 5.689, 11.366], [9.901, 7.344, 10.186], [0.887, 1.339, 1.821], [2.384, 9.308, 8.519], [3.446, 1.363, 2.43], [3.6, 3.416, 4.984], [0.781, 4.988, 1.003], [4.58, 1.675, 9.635], [10.871, 2.384, 6.115], [3.628, 10.129, 5.453], [8.5, 3.058, 0.848], [4.974, 2.506, 0.627], [4.402, 1.086, 5.469], [7.362, 5.452, 8.624], [5.274, 3.201, 3.179], [9.551, 0.676, 0.169], [0.594, 3.268, 3.489], [9.105, 9.754, 10.791], [8.619, 3.272, 7.311], [1.231, 8.336, 1.869], [5.26, 11.008, 7.391], [3.73, 2.532, 7.36], [3.075, 3.885, 1.769], [11.049, 2.793, 0.116], [2.999, 6.74, 8.903], [11.08, 10.22, 1.054], [10.68, 5.588, 8.305], [9.704, 10.065, 6.948], [5.23, 6.294, 10.074], [3.873, 4.217, 9.341], [6.952, 8.771, 3.104], [0.181, 0.864, 4.121]], "P": [[5.108, 4.159, 4.475], [1.721, 7.468, 3.088], [3.457, 2.228, 5.898], [0.264, 4.492, 8.516], [5.218, 10.02, 11.214], [0.12, 1.982, 3.011]], "Si": [[4.884, 11.078, 5.812], [2.368, 5.22, 1.237], [4.345, 1.373, 11.18], [9.61, 10.643, 0.551], [2.327, 0.736, 1.42], [6.804, 6.198, 9.976], [6.598, 9.042, 4.646], [10.386, 7.151, 8.644], [1.039, 9.589, 0.878], [3.314, 8.061, 8.024], [9.992, 2.438, 7.482], [3.737, 5.731, 9.927], [3.691, 8.507, 5.161], [4.212, 2.789, 2.05], [10.692, 11.11, 7.66], [5.841, 9.792, 8.316], [8.46, 4.201, 11.223], [9.798, 2.089, 0.883], [8.7, 8.169, 10.87], [11.361, 4.366, 11.405], [0.455, 1.3, 5.668], [4.609, 2.968, 8.665], [7.527, 9.126, 1.673], [7.588, 3.84, 8.431], [8.553, 8.936, 6.964], [0.946, 9.254, 9.255]]}}, "run_times": ["melt and quench on the learned potential PET-MAD-S 1.6, 6 runs (99 atoms): 4,396 to 11,660 s each on 4 vCPUs (AMD EPYC, Intel Xeon).", "r²SCAN+rVV10 relaxation in VASP, 6 runs (99 atoms): 253 to 893 s each on 16 vCPUs (AMD EPYC, Intel Xeon).", "r²SCAN response to a field in VASP, 4 runs (99 atoms): 623 to 1,872 s each on 16 vCPUs (AMD EPYC, Intel Xeon).", "r²SCAN response to a field in VASP (again, by damped steps, as the Born charges had missed their sum rule), 4 runs (99 atoms): 1,149 to 2,749 s each on 16 vCPUs (AMD EPYC, Intel Xeon).", "r²SCAN+rVV10 force constants in VASP, 4 runs (99 atoms): 405 to 926 s each on 16 vCPUs (AMD EPYC, Intel Xeon).", "r²SCAN+rVV10 elastic constants in VASP, 6 runs (99 atoms): 726 to 920 s each on 16 vCPUs (AMD EPYC, Intel Xeon).", "HSE06 levels in VASP, 4 runs (99 atoms): 120 to 220 s each on 16 vCPUs (AMD EPYC, Intel Xeon).", "r²SCAN optical spectrum in VASP, 4 runs (99 atoms): 397 to 536 s each on 16 vCPUs (AMD EPYC, Intel Xeon)."]}